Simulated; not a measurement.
{"formula": "C15H19CuN3O2", "space_group": "P-1", "property": "magnetic ground state among collinear orders", "method": {"name": "r²SCAN+rVV10", "program": "dft", "known_error": "On insulators without a U in our tests, it told rightly whether a magnet has a net moment or is an antiferromagnet in 124 of 135, missed measured ordered moments by 0.4 μB on average, and gave an order to 9 of 22 that really have none. Its competing phases and elements may have used any of our builds. Put on one zero, their energies agreed within 0.13 meV per atom in nine of ten, but about one magnetic run in fifty ended in another state."}, "notes": ["The moments are spins alone, and a site's is that within a sphere whose radius is about 0.4 of its atom's shortest bond.", "A label such as N1 counts that element's sites, in the structure's order.", "r²SCAN binds monovalent Cu in oxides too weakly against divalent Cu and the metal, by about 0.1 eV for each Cu atom in our test against measurement. So it makes Cu₂O unstable against CuO and Cu, though the real one is stable.", "Without a U, the gap in r²SCAN+rVV10 of a compound with moments on an open d shell can be several times too narrow."], "caution": "Some of these results are doubtful; see the notes after them.", "structure": {"cell": {"a": 7.541, "b": 9.36, "c": 10.299, "alpha": 91.84, "beta": 108.12, "gamma": 100.06}, "sites": [["N", "2i", 0.0934, 0.2846, 0.425], ["N", "2i", 0.232, 0.4998, 0.6101], ["N", "2i", 0.2341, 0.3884, 0.2414], ["H", "2i", 0.0324, 0.913, 0.7013], ["H", "2i", 0.0614, 0.7234, 0.9836], ["H", "2i", 0.0716, 0.9093, 0.957], ["H", "2i", 0.0572, 0.6681, 0.2329], ["H", "2i", 0.1065, 0.4999, 0.8184], ["H", "2i", 0.1298, 0.758, 0.759], ["H", "2i", 0.1159, 0.1856, -0.0072], ["H", "2i", 0.1554, 0.8491, 0.3754], ["H", "2i", 0.1334, 0.9409, 0.5214], ["H", "2i", 0.1885, 0.3342, 0.8434], ["H", "2i", 0.2314, 0.0263, 0.2262], ["H", "2i", 0.2713, 0.8029, 0.5412], ["H", "2i", 0.2795, 0.4088, 0.0554], ["H", "2i", 0.3672, 0.1633, 0.3625], ["H", "2i", 0.3645, -0.0185, 0.7782], ["H", "2i", 0.3904, 0.6142, 0.9722], ["H", "2i", 0.3999, 0.1721, 0.2012], ["H", "2i", 0.4205, 0.0972, 0.5789], ["H", "2i", 0.4562, 0.1264, 1.0043], ["Cu", "2i", 0.2709, 0.4596, 0.4296], ["C", "2i", 0.0032, 0.2048, 0.2921], ["C", "2i", 0.0249, 0.2775, 0.5262], ["C", "2i", 0.025, 0.1955, 0.0556], ["C", "2i", 0.0849, 0.3885, 0.7737], ["C", "2i", 0.1146, 0.3903, 0.6378], ["C", "2i", 0.142, 0.836, 0.4766], ["C", "2i", 0.1393, 0.2333, 0.207], ["C", "2i", 0.3, 0.4606, 0.1569], ["C", "2i", 0.2937, 0.1422, 0.2522], ["C", "2i", 0.3967, 0.6102, 0.1827], ["C", "2i", 0.4333, 0.678, 0.071], ["C", "2i", 0.4286, 0.0962, 0.7893], ["C", "2i", 0.454, 0.6917, 0.3141], ["C", "2i", 0.4601, 0.1598, 0.6774], ["C", "2i", 0.4808, 0.1772, 0.9167], ["O", "2i", 0.3226, 0.6057, 0.6992], ["O", "2i", 0.434, 0.6384, 0.4254]], "relaxed_in": "r²SCAN+rVV10", "starting_structure": "a measured one from the Crystallography Open Database"}, "values": {"magnetic_order": "antiferromagnetic", "kind_of_order_is_decided_in_this_method": true, "net_moment_μB_per_formula_unit": 0.0, "site_moments_μB": {"N1": [0.06, -0.06], "N2": [0.06, -0.06], "N3": [0.05, -0.05], "Cu": [0.56, -0.56], "O1": [0.04, -0.04], "O2": [0.05, -0.05]}, "list_of_orders": [{"order": "the ground state's order (spins opposed in all of the Cu–Cu pairs at 3.24 Å, all at 4.91 Å, all at 8.64 Å and all at 9.22 Å)", "energy_meV_per_magnetic_atom": -0.9}, {"order": "spins opposed in all of the Cu–Cu pairs at 3.24 Å, all at 4.91 Å, none at 8.64 Å and all at 9.22 Å", "energy_meV_per_magnetic_atom": -0.9}, {"order": "spins opposed in all of the Cu–Cu pairs at 3.24 Å, all at 4.91 Å, all at 8.64 Å and none at 9.22 Å", "energy_meV_per_magnetic_atom": -0.9}, {"order": "spins opposed in all of the Cu–Cu pairs at 3.24 Å, all at 4.91 Å, none at 8.64 Å and none at 9.22 Å", "energy_meV_per_magnetic_atom": -0.9}, {"order": "parallel spins", "energy_meV_per_magnetic_atom": 0}]}, "ground_state": {"method": "r²SCAN+rVV10", "program": "dft", "energy_above_hull_meV_per_atom": 210}, "notes_on_the_results": {"notes": ["By their coarse meshes of k-points, the list's energies can be several meV off.", "The lowest orders that were compared lie within 1 meV per magnetic atom of each other, so in this method the crystal would order only below about 10 K, if at all, unless other pairs of spins couple more strongly.", "Some of its opposed spins lie within one molecule or ion, so they may only be paired there, with no long-range order.", "Its volume ends 6% smaller than in the measured structure from which it began. The calculation leaves out thermal and zero-point expansion.", "Spins are opposed in all of the Cu–Cu pairs at 3.24 Å. The spins form alternating (100) layers, 3.2 to 3.8 Å apart.", "This is the lowest state found from 17 collinear starts. The list's distances and energies, per Cu, are from rougher runs with fewer k-points, on the structure relaxed from parallel spins. With the full k-points, and relaxed only where that promised a gain, this state lies 0.9 meV per Cu below parallel spins. Relaxing this order promised next to no gain, so its structure is the one to which the parallel start relaxed. The list leaves out further states, from −0.6 up."]}}